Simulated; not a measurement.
{"material": "amorphous SiO₂/largely crystalline HfO₂ with an oxide layer of 50% In and 50% Nb, at 10.9×10¹⁴ cations/cm²", "family": "thinner and thicker dipole layers between amorphous silica and largely crystalline hafnia", "design": {"dopant": "Nb", "codopant": "In", "share": 50, "cations": 12}, "added_cations_1e14_per_cm2": {"In": 5.44, "Nb": 5.44}, "method": "Learned potentials made this structure. NEP89 quenched the two films, and PET-MAD relaxed them, and then, with every mass set to 25 u, melted the middle of the stack at 5000 K, held it at 3200 K for 4.5 ps, cooled it to 1400 K in 9 ps and then to 100 K, and relaxed it. r²SCAN at 500 eV (PAW, Γ point, dipole correction) then relaxed it for up to 12 steps, towards 0.12 eV/Å. Atoms tagged 0 stayed where the potentials put them, and those tagged 2 moved as one body. The undoped stacks' and crystalline oxides' values were calculated beforehand in the DFT code, with the same PAW files. A threshold shift is the vacuum step of a blank, which is the same stack with a layer of HfO₂, less this stack's. The blank's layer has as many cations as this one. What HSE06 adds to the blank is taken from a blank with eight. No cell was tested for whether bonds still join the silica to the hafnia.", "check_against_measurements": "At this dose the method failed its check. With La, Al and Y, mean shifts from the blank were 0.37 V off, where predicting no shift gives 0.29, though the three came out in the measured order. From the stack with no layer, which wasn't the check's zero, they were 0.20 V off. The measured values were interpolated or scaled from other doses, and the other elements and quantities are unchecked at this one. No measured shift was compared for In. No measured shift was compared for Nb.", "limits": "There is no silicon channel, gate metal or fixed charge, and the layer was put at the interface by hand. The potentials have no explicit long-range electrostatics. PET-MAD's energies favour large dipoles more than r²SCAN's do, so it probably exaggerates differences between layers. The slab's free faces can set its gap. The melt's height is fixed by an assumed volume for each oxide, which the added thickness mostly repeats.", "note": "This is one small glass. Its step scatters from glass to glass by 0.6 to 1.2 V, depending on the layer, so only the mean of many is a prediction. A state's shares are as the DFT code divides it among the atoms, and another division would give other shares.", "zero_of_the_shifts": "The blank only adds HfO₂ to HfO₂, which should shift nothing, yet its vacuum step lies 0.41 ± 0.05 V from that of the stack with no layer, for an unknown cause. So the zero of these shifts is unsure by about that much, and those from the blank were mostly more negative than the measured ones. This layer's mean shift is negative from the blank and positive from the stack with no layer, so the calculation doesn't show which way it moves a threshold.", "threshold_shift_of_all_cells_V": {"mean": -0.185, "standard_error": 0.071, "cells": 127, "mean_from_the_stack_with_no_layer": 0.226}, "r2SCAN": {"vacuum_step_hafnia_less_silica_eV": -1.639, "slab_gap_eV": 3.699, "highest_filled_state_shares": {"O": 0.95, "Si": 0.03, "Hf": 0.0, "Nb": 0.01, "In": 0.01}, "lowest_empty_state_shares": {"O": 0.35, "Si": 0.0, "Hf": 0.19, "Nb": 0.44, "In": 0.02}, "threshold_shift_V": 0.527, "largest_force_left_eV_per_angstrom": 0.07, "dopants": {"In": {"effective_coordination_number": 5.11, "oxygen_bond_angstrom": 2.123, "share_of_its_oxygens_on_Si": 0.37, "share_of_its_oxygens_on_Hf": 0.41}, "Nb": {"effective_coordination_number": 4.49, "oxygen_bond_angstrom": 1.911, "share_of_its_oxygens_on_Si": 0.04, "share_of_its_oxygens_on_Hf": 0.64}}, "Si_O_Si_bridges": 43, "oxygens_on_one_Si": 10, "O_O_bonds": 0}, "structure_from_the_learned_potentials": {"cell_angstrom": [10.5, 10.5, 31.0], "elements": "O O O Si O Si Si Si O O O O O O Si O Si Si O O O O O O Si O Si O O Si Si Si O Si O O O Si Si O O O O O O O O Si O O O Si O Si O O O O O O Si O Si O Si O Si O Si O Si O O O O O O O Hf O O O O O O Hf Hf Hf O Hf O Hf O O Hf O O O O O O O O O O Hf O O Hf O O O O Hf O Hf Hf O O O O Hf O Hf O O Hf O O O Hf Hf O O Hf Hf Hf Hf O Hf Hf O O Hf O O O O O O Nb In O O Nb Nb O O In O In O O O O O In Nb O O Nb O O In O In O O O Nb", "tags": "101000111111111001111000110001010101111100111011101011100000001001110000112112112122122211111222121211211222112211112222212112211111212222212221111111111111111111111111111111111111", "positions_angstrom": [[4.378, 6.297, 10.777], [4.009, 0.845, 5.945], [2.604, 4.505, 10.964], [4.506, 9.771, 6.06], [3.148, 3.468, 6.412], [2.521, 4.906, 7.008], [3.736, 5.046, 9.957], [8.449, 3.004, 9.288], [1.001, 8.11, 14.546], [8.472, 7.252, 12.708], [9.338, 1.683, 13.766], [0.4, 9.753, 12.616], [9.744, 5.591, 11.162], [1.61, 6.064, 12.918], [2.189, 7.355, 13.733], [4.399, 2.02, 8.305], [7.486, 9.611, 6.251], [5.261, 2.554, 9.567], [3.56, 1.341, 13.355], [4.914, 10.166, 12.276], [9.591, 9.695, 15.079], [7.993, 0.663, 6.11], [10.472, 0.589, 6.494], [8.596, 8.468, 5.837], [6.254, 9.685, 11.45], [7.565, 10.392, 11.941], [9.773, 7.464, 6.393], [3.448, 8.718, 5.348], [9.188, 4.302, 8.522], [3.803, 0.822, 11.841], [3.411, 1.947, 7.007], [8.667, 6.795, 11.16], [0.634, 7.739, 5.503], [9.674, 4.123, 11.857], [2.069, 1.305, 7.665], [2.514, 0.112, 11.158], [2.653, 8.424, 12.566], [0.553, 9.656, 14.274], [1.989, 4.557, 12.48], [6.86, 2.618, 9.372], [2.666, 6.396, 6.3], [0.243, 10.16, 8.89], [9.104, 8.082, 10.245], [5.008, 4.092, 9.89], [9.261, 9.89, 19.241], [9.349, 5.873, 6.32], [5.877, 9.954, 9.899], [1.643, 9.303, 11.643], [1.139, 8.386, 10.388], [8.902, 1.745, 8.388], [4.625, 1.784, 10.857], [9.834, 4.478, 7.033], [6.142, 8.065, 11.616], [9.321, 3.104, 14.457], [8.985, 3.096, 10.812], [1.863, 9.152, 7.189], [10.144, 7.732, 7.969], [6.03, 9.548, 5.478], [9.42, 3.087, 6.228], [0.948, 4.583, 7.182], [9.185, 1.55, 6.788], [3.348, 5.159, 8.366], [5.855, 6.887, 10.523], [7.209, 9.273, 7.814], [2.166, 7.961, 6.074], [8.928, 4.219, 13.318], [10.384, 8.602, 9.347], [7.27, 6.09, 10.61], [1.078, 0.036, 7.55], [4.611, 9.432, 7.657], [5.838, 8.989, 8.612], [5.655, 7.423, 9.0], [6.48, 1.264, 14.88], [8.444, 8.308, 21.444], [1.716, 4.311, 25.599], [6.689, 2.366, 20.324], [9.249, 2.521, 19.837], [4.154, 0.802, 25.649], [9.968, 9.676, 21.1], [0.292, 3.283, 15.249], [1.751, 2.564, 23.642], [8.299, 0.472, 21.376], [1.714, 0.811, 25.596], [6.967, 7.805, 25.6], [0.212, 1.022, 22.017], [5.592, 4.305, 24.126], [0.344, 4.307, 24.124], [8.26, 6.054, 25.224], [0.328, 4.068, 22.061], [8.778, 2.565, 21.751], [4.246, 2.91, 19.52], [1.39, 6.008, 21.398], [1.695, 6.253, 19.344], [4.157, 4.304, 25.65], [5.592, 0.803, 24.127], [9.405, 0.806, 25.652], [5.749, 0.72, 22.108], [1.753, 9.555, 23.642], [2.504, 4.353, 20.937], [9.408, 4.306, 25.649], [6.422, 10.263, 19.651], [5.501, 4.354, 21.836], [9.723, 2.558, 23.834], [9.93, 7.499, 17.736], [8.427, 3.286, 15.827], [8.258, 9.553, 25.225], [9.728, 9.559, 23.836], [4.475, 2.553, 23.836], [6.713, 9.52, 21.541], [1.455, 1.964, 19.607], [7.002, 6.056, 23.64], [9.726, 6.056, 23.83], [6.352, 1.204, 17.721], [4.804, 1.094, 20.345], [9.857, 6.114, 20.492], [10.165, 2.974, 17.217], [8.257, 2.556, 25.226], [4.477, 9.552, 23.834], [7.003, 9.55, 23.643], [6.967, 4.308, 25.596], [1.716, 7.804, 25.593], [9.539, 9.447, 17.207], [1.753, 6.052, 23.637], [8.005, 1.104, 19.111], [3.8, 0.247, 18.637], [4.477, 6.053, 23.833], [0.341, 0.809, 24.126], [1.397, 9.806, 20.166], [9.119, 4.775, 17.839], [8.205, 4.375, 21.957], [2.909, 4.363, 18.69], [1.745, 2.568, 21.476], [9.408, 7.804, 25.646], [0.892, 4.283, 18.2], [0.344, 7.805, 24.121], [5.595, 7.803, 24.126], [3.008, 6.053, 25.222], [3.007, 2.555, 25.225], [4.157, 7.803, 25.65], [7.852, 6.288, 21.616], [3.008, 9.552, 25.224], [7.0, 2.554, 23.644], [6.964, 0.804, 25.596], [2.606, 9.372, 21.668], [4.611, 9.624, 16.239], [9.259, 1.169, 17.437], [2.859, 3.938, 13.729], [0.583, 8.052, 22.005], [6.382, 3.755, 17.923], [5.692, 6.152, 13.647], [5.731, 9.616, 17.688], [4.793, 10.476, 14.444], [6.978, 5.78, 19.941], [6.539, 9.086, 14.221], [1.957, 0.574, 18.404], [10.366, 5.983, 18.685], [7.675, 6.72, 15.622], [1.594, 0.23, 14.803], [2.192, 2.194, 14.932], [3.121, 1.024, 21.57], [4.666, 7.28, 20.283], [4.123, 2.013, 15.968], [5.311, 8.042, 18.49], [3.364, 4.603, 16.852], [0.668, 3.637, 12.266], [2.98, 7.343, 21.495], [8.042, 0.161, 13.913], [7.029, 7.268, 13.972], [5.889, 4.15, 15.402], [1.566, 1.933, 17.086], [5.85, 2.442, 16.281], [3.355, 7.009, 14.739], [1.011, 9.785, 17.501], [7.383, 5.062, 16.714], [6.042, 7.575, 21.924], [4.122, 5.175, 15.004], [4.467, 9.402, 20.901], [7.487, 9.343, 17.125], [4.468, 5.453, 19.383], [5.857, 4.167, 20.057]]}, "structure_after_r2SCAN": {"cell_angstrom": [10.5, 10.5, 31.0], "elements": "O O O Si O Si Si Si O O O O O O Si O Si Si O O O O O O Si O Si O O Si Si Si O Si O O O Si Si O O O O O O O O Si O O O Si O Si O O O O O O Si O Si O Si O Si O Si O Si O O O O O O O Hf O O O O O O Hf Hf Hf O Hf O Hf O O Hf O O O O O O O O O O Hf O O Hf O O O O Hf O Hf Hf O O O O Hf O Hf O O Hf O O O Hf Hf O O Hf Hf Hf Hf O Hf Hf O O Hf O O O O O O Nb In O O Nb Nb O O In O In O O O O O In Nb O O Nb O O In O In O O O Nb", "tags": "101000111111111001111000110001010101111100111011101011100000001001110000112112112122122211111222121211211222112211112222212112211111212222212221111111111111111111111111111111111111", "positions_angstrom": [[4.369, 6.296, 10.775], [4.009, 0.845, 5.945], [2.61, 4.456, 10.914], [4.506, 9.771, 6.06], [3.148, 3.468, 6.412], [2.521, 4.906, 7.008], [3.744, 5.045, 9.943], [8.45, 3.007, 9.277], [0.96, 8.089, 14.408], [8.465, 7.238, 12.688], [9.329, 1.675, 13.694], [0.443, 9.743, 12.453], [9.742, 5.579, 11.14], [1.616, 6.054, 12.811], [2.178, 7.331, 13.656], [4.399, 2.02, 8.305], [7.486, 9.611, 6.251], [5.275, 2.58, 9.536], [3.451, 1.348, 13.212], [4.92, 10.198, 12.234], [9.564, 9.647, 14.881], [7.993, 0.663, 6.11], [10.472, 0.589, 6.494], [8.596, 8.468, 5.837], [6.255, 9.69, 11.419], [7.583, 10.392, 11.857], [9.773, 7.464, 6.393], [3.448, 8.718, 5.348], [9.188, 4.302, 8.522], [3.799, 0.821, 11.733], [3.411, 1.947, 7.007], [8.673, 6.79, 11.143], [0.634, 7.739, 5.503], [9.656, 4.116, 11.842], [2.069, 1.305, 7.665], [2.586, 0.041, 10.995], [2.692, 8.403, 12.508], [0.538, 9.634, 14.104], [1.976, 4.534, 12.415], [6.864, 2.644, 9.312], [2.666, 6.396, 6.3], [0.243, 10.16, 8.89], [9.13, 8.082, 10.25], [5.035, 4.12, 9.865], [9.298, 9.752, 19.02], [9.349, 5.873, 6.32], [5.854, 9.964, 9.881], [1.709, 9.26, 11.532], [1.199, 8.322, 10.297], [8.902, 1.745, 8.388], [4.657, 1.812, 10.823], [9.834, 4.478, 7.033], [6.134, 8.07, 11.596], [9.313, 3.076, 14.423], [8.953, 3.09, 10.809], [1.863, 9.152, 7.189], [10.144, 7.732, 7.969], [6.03, 9.548, 5.478], [9.42, 3.087, 6.228], [0.948, 4.583, 7.182], [9.185, 1.55, 6.788], [3.348, 5.159, 8.366], [5.849, 6.878, 10.516], [7.209, 9.273, 7.814], [2.166, 7.961, 6.074], [8.921, 4.214, 13.305], [10.398, 8.595, 9.335], [7.27, 6.094, 10.595], [1.078, 0.036, 7.55], [4.611, 9.432, 7.657], [5.838, 8.989, 8.612], [5.655, 7.423, 9.0], [6.416, 1.284, 14.73], [8.492, 8.202, 21.234], [1.75, 4.156, 25.379], [6.628, 2.187, 20.022], [9.248, 2.425, 19.408], [4.189, 0.647, 25.429], [10.011, 9.561, 20.862], [0.261, 3.253, 15.222], [1.786, 2.409, 23.422], [8.372, 0.41, 21.098], [1.749, 0.656, 25.375], [7.002, 7.65, 25.38], [0.305, 0.851, 21.8], [5.627, 4.15, 23.906], [0.379, 4.152, 23.903], [8.295, 5.899, 25.003], [0.222, 3.731, 21.784], [8.99, 2.51, 21.415], [4.192, 2.762, 19.4], [1.474, 5.982, 21.149], [1.736, 6.156, 19.139], [4.192, 4.149, 25.43], [5.627, 0.648, 23.907], [9.44, 0.652, 25.431], [5.794, 0.578, 21.886], [1.788, 9.4, 23.421], [2.486, 4.258, 20.837], [9.443, 4.151, 25.429], [6.448, 10.071, 19.427], [5.463, 4.176, 21.667], [9.758, 2.404, 23.613], [9.956, 7.389, 17.501], [8.395, 3.21, 15.786], [8.293, 9.399, 25.005], [9.763, 9.404, 23.616], [4.51, 2.399, 23.616], [6.769, 9.406, 21.332], [1.471, 1.852, 19.441], [7.037, 5.901, 23.42], [9.761, 5.901, 23.61], [6.298, 1.078, 17.526], [4.843, 0.934, 20.112], [9.883, 6.028, 20.311], [10.076, 2.848, 17.227], [8.292, 2.401, 25.006], [4.512, 9.398, 23.613], [7.038, 9.395, 23.422], [7.002, 4.153, 25.376], [1.751, 7.65, 25.373], [9.534, 9.329, 16.975], [1.788, 5.898, 23.417], [7.972, 0.921, 18.854], [3.818, 0.1, 18.414], [4.512, 5.898, 23.613], [0.376, 0.654, 23.906], [1.447, 9.683, 19.941], [9.069, 4.72, 17.752], [8.103, 4.204, 21.494], [2.888, 4.206, 18.528], [1.859, 2.409, 21.28], [9.443, 7.649, 25.426], [0.876, 4.209, 18.027], [0.379, 7.65, 23.901], [5.63, 7.648, 23.906], [3.043, 5.898, 25.002], [3.042, 2.4, 25.004], [4.192, 7.648, 25.43], [7.888, 6.181, 21.387], [3.043, 9.397, 25.004], [7.035, 2.399, 23.423], [6.999, 0.649, 25.376], [2.663, 9.259, 21.457], [4.582, 9.457, 16.034], [9.216, 0.982, 17.186], [2.836, 3.921, 13.662], [0.642, 7.934, 21.782], [6.336, 3.674, 17.78], [5.63, 6.176, 13.574], [5.698, 9.46, 17.477], [4.687, 10.519, 14.356], [6.846, 5.787, 19.785], [6.524, 9.097, 14.137], [1.962, 0.418, 18.217], [10.379, 5.897, 18.482], [7.601, 6.714, 15.555], [1.566, 0.199, 14.675], [2.116, 2.18, 14.84], [3.185, 0.845, 21.39], [4.778, 7.118, 20.063], [4.054, 1.847, 15.818], [5.266, 7.87, 18.219], [3.399, 4.396, 16.701], [0.652, 3.618, 12.223], [3.058, 7.227, 21.272], [7.999, 0.18, 13.831], [6.985, 7.286, 13.903], [5.87, 4.082, 15.269], [1.501, 1.825, 16.985], [5.765, 2.393, 16.163], [3.271, 6.961, 14.731], [1.03, 9.658, 17.285], [7.359, 4.996, 16.573], [6.088, 7.475, 21.749], [4.123, 5.155, 14.883], [4.509, 9.253, 20.672], [7.486, 9.244, 16.967], [4.434, 5.273, 19.233], [5.865, 4.014, 19.898]]}, "run_times": ["melt and quench of 2 cells with the learned potential PET-MAD, 64 runs (180 atoms): 2,372 to 5,645 s each on 4 vCPUs (AMD EPYC, Intel Xeon).", "r²SCAN relaxation, 128 runs (180 atoms): 135 to 1,018 s each on 16 vCPUs (AMD EPYC, Intel Xeon).", "HSE06 single point, 4 runs (180 atoms): 771 to 895 s each on 16 vCPUs (AMD EPYC)."]}